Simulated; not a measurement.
{"step": "SiH3CH3* → SiH2CH3* + H*", "face": "MnP-type RhSi(011)", "about": "Part of a network of reactions for the thermal atomic layer deposition of RhSi on itself. The slab was cut from the crystal at rev-vdW-DF2's lattice (a = 5.570, b = 3.107, c = 6.393 Å), and is 7.0 Å thick, with its lowest 50% of atoms held and Si outermost. In rev-vdW-DF2 it had the lowest surface energy of 38 endings of 9 low-index faces that aren't polar, each in its smallest cell, at chemical potentials midway between those of the film's equilibria with its two neighbouring solids. In rev-vdW-DF2's tests of this slab with Cl, CO and an adatom, a finer k-mesh than the energies' moved an energy of adsorption by up to 0.02 eV (1.2%), and more held layers by 0.05 eV (3.8%), where the percentages are of those energies' mean size. The film is taken to be this form of the crystal, though it may grow in another, or be amorphous.", "method": "Plane-wave PAW DFT in our DFT code. rev-vdW-DF2 made the structures and vibrations, from starts that learned potentials proposed, and r²SCAN+rVV10, optB88-vdW and RPBE are single points on those structures. optB88-vdW is close kin to rev-vdW-DF2, so their agreement shows little, and RPBE has no dispersion, so it binds large fragments too weakly. A star marks what is adsorbed. Each fragment is alone in its cell on a clean face, where a film that grows is crowded and rough. Energies are electronic, with no zero-point energy unless they say so. The slab is Rh48Si48, with its lowest 48 atoms held, in a cell of 1.58 nm² by 25 Å, with a dipole correction. Its k-mesh is 2×2 shifted for structures and 2×2 shifted for energies, which are extrapolated from a Gaussian smearing of 0.2 eV. Each energy had a search for lower electronic states. rev-vdW-DF2's also tested for a magnet, and the other methods have spin only where it found one. Wavenumbers are with the slab held still, so by the reduced mass the stretch of a bond to one of its atoms is too low, by up to about half where that atom is much the lighter. Reactants and products are each at their lowest found, and apart, from runs that aren't among those timed here. For a metal complex that any cycle doses, a whole silane, H2, O2, O3 and N2O, that is only among the forms in which it lands from the gas. Free molecules and solids were relaxed in rev-vdW-DF2 too, in cells and meshes of their own, and each method has one cutoff for them and the slab. Atoms count as bonded within 1.22 times the sum of their covalent radii plus 0.1 Å, and hollows of different stacking aren't told apart.", "search": "The learned potential PET-MAD began 18 scans and 40 guesses with the bonds half made, and refined the lowest, which it also tried at 24 other places. Another learned potential climbed from 32 copies of the lowest tops. DFT tried 4 of the lowest paths, and a lower one may exist. Moves between sites and conformers are taken to be faster than the step. One calculator jumped between all these structures, which is the likely cause of any warning on its trajectory's energy.", "known_errors": ["Against 15 barriers of small molecules on Ru, Rh, Ir and NiAl, derived from measurements (three are those of functionals that match molecular beams, one of them RPBE), the mean absolute error was 0.41 eV (46% of the mean size) in rev-vdW-DF2, 0.50 (55%) in r²SCAN+rVV10, 0.35 (39%) in optB88-vdW and 0.16 (18%) in RPBE. On average rev-vdW-DF2 put the 7 from the gas 0.56 eV (77%) too low, the 5 splittings on the surface 0.29 eV (31%) too low and the 3 recombinations 0.28 eV (22%) too high. In rev-vdW-DF2, 29 differences between them of over 0.2 eV (0.87 on average) were 58% off, and 86% had the right sign. So rev-vdW-DF2 missed our pass mark (0.2 eV and 25%, with differences under 50% off and 85% right in sign). RPBE met it. Trends between faces are barely tested. No measured case had a halogen, a precursor or a large ligand, or was on Mo or a silicide.", "A random 162 steps were searched again on PET-MAD alone, about three times as hard and from another seed. In rev-vdW-DF2 its top was over 0.1 eV lower (about 14% of a typical barrier) in 24, and that much higher in 11. Only 10 of the lower ones were converged saddles that lead to the products, and those were at most 0.5 eV lower.", "As a test of the program alone, VASP made r²SCAN+rVV10 single points on the same structures for 1099 steps of smaller fragments without spin. Its barriers differed from our DFT code's by a mean 0.004 eV (0.6% of their mean size), and by at most 0.03."], "outcome": "The top is a saddle that was converged on DFT's forces, with a negative curvature along its mode. DFT relaxations from its two sides gave the structures before and after it. Those could stop at 0.05 eV/Å, so either may be a shelf and no true minimum.", "top_above_the_reactants_eV": {"rev-vdW-DF2": 0.05, "r²SCAN+rVV10": 0.08, "optB88-vdW": 0.02, "RPBE": 0.03, "range": "0.06 eV, of values near zero (0.06 eV without RPBE)"}, "top_above_the_free_molecule_eV": {"rev-vdW-DF2": -0.44, "r²SCAN+rVV10": -0.51, "optB88-vdW": -0.44, "RPBE": 0.2, "range": "0.71 eV, 179% of their mean size (0.07 eV without RPBE)", "signs": "differ, but only by RPBE's"}, "reaction_energy_eV": {"rev-vdW-DF2": -1.06, "r²SCAN+rVV10": -1.18, "optB88-vdW": -1.02, "RPBE": -0.95, "range": "0.23 eV, 22% of their mean size (0.16 eV without RPBE)", "signs": "agree"}, "rates": {"about": "By transition-state theory, at kT/h over the highest in free energy of the top and the two sides, with no tunnelling, diffusion or count of equivalent paths. Where two fragments meet, a constant is per site, and is to be multiplied by both coverages. The adsorbate's atoms vibrate harmonically on a rigid slab, with imaginary modes and those under 50 cm⁻¹ raised to that, which understates the entropy of what is loosely bound.", "°C": [200, 300, 400], "forward": {"rev-vdW-DF2_zero_point_change_to_the_top_eV": 0.0, "rev-vdW-DF2_prefactor_over_the_top_at_300_°C_per_s": "3.5e+12", "log10_rate_constant_per_s": {"rev-vdW-DF2": [12.0, 12.1, 12.2], "r²SCAN+rVV10": [11.8, 11.9, 12.0], "optB88-vdW": [12.3, 12.4, 12.4], "RPBE": [12.2, 12.3, 12.3], "range": [0.5, 0.5, 0.4], "range_without_RPBE": [0.5, 0.5, 0.4]}}, "backward": {"rev-vdW-DF2_zero_point_change_to_the_top_eV": 0.01, "rev-vdW-DF2_prefactor_over_the_top_at_300_°C_per_s": "4.4e+13", "log10_rate_constant_per_s": {"rev-vdW-DF2": [1.6, 3.8, 5.3], "r²SCAN+rVV10": [0.1, 2.5, 4.2], "optB88-vdW": [2.5, 4.4, 5.8], "RPBE": [3.0, 4.9, 6.2], "range": [2.9, 2.4, 2.0], "range_without_RPBE": [2.4, 1.9, 1.6]}}, "from_the_gas": {"about": "Of an ideal gas that is trapped at every collision, and then either leaves or takes this step, on 15 sites a nm².", "collisions_per_site_and_s_at_10_Pa": [12000.0, 11000.0, 10000.0], "log10_chance_per_collision": {"rev-vdW-DF2": [0.0, -0.1, -0.2], "r²SCAN+rVV10": [0.0, 0.0, -0.1], "optB88-vdW": [0.0, -0.1, -0.2], "RPBE": [-5.6, -5.1, -4.7], "range": [5.6, 5.1, 4.6], "range_without_RPBE": [0.0, 0.1, 0.1]}}}, "in_rev-vdW-DF2": {"apart": {"SiH3CH3*": "Si to 1 Rh; H to 1 Rh", "SiH2CH3*": "Si to 2 Rh; H to 1 Rh", "H*": "H to 1 Si"}, "along_the_path": {"before": {"eV_against_the_top_on_the_structures_mesh": -0.02, "parting_Si5–H6_Å": 1.55, "bonded": "H to 1 Rh"}, "top": {"eV_against_the_top_on_the_structures_mesh": 0.0, "parting_Si5–H6_Å": 1.6, "bonded": "Si to 1 Rh; H to 1 Rh"}, "after": {"eV_against_the_top_on_the_structures_mesh": -0.45, "parting_Si5–H6_Å": 2.48, "bonded": "Si to 1 Rh and 1 Si; H to 2 Rh; H to 1 Si"}}, "at_the_top": {"bonds_to_the_slab_Å": {"Si5–Rh(s)": [2.87], "H6–Rh(s)": [1.76]}, "own_bonds_Å": {"C1–H2": 1.1, "C1–H3": 1.1, "C1–H4": 1.1, "C1–Si5": 1.87, "Si5–H6": 1.6, "Si5–H7": 1.5, "Si5–H8": 1.5}, "bader_charge_e": 0.05, "bader_charges_e": {"C1": -0.72, "H2": 0.02, "H3": 0.02, "H4": 0.03, "Si5": 2.56, "H6": -0.54, "H7": -0.65, "H8": -0.67}, "work_function_eV": {"clean": 4.84, "with_it": 4.57}, "d_band_centre_of_the_bonded_atoms_when_clean_eV": -2.08, "largest_move_of_a_slab_atom_Å": 0.19, "wavenumbers_cm-1": "52i 42 51 71 144 172 363 468 622 676 721 838 855 920 1143 1233 1399 1402 1622 2110 2142 2939 3011 3021", "structure_Å": "C1 0.00 0.00 3.11; H2 -0.37 -0.09 4.14; H3 1.07 -0.24 3.10; H4 -0.52 -0.74 2.48; Si5 -0.30 1.73 2.46; H6 0.53 1.67 1.08; H7 0.46 2.77 3.22; H8 -1.75 2.07 2.55; Rh(s) -0.25 2.31 -0.35"}}, "notes": ["In RPBE the reactant lies above the free molecule at this structure, so that method's rates here mean little."], "run_times": ["a search for a fragment's poses with the learned potential PET-MAD (104 atoms): 218 s on 16 vCPUs (AMD EPYC).", "a search for a step's saddles with the learned potential PET-MAD (104 atoms): 1,896 s on 16 vCPUs (Intel Xeon).", "rev-vdW-DF2 search for a saddle and its ends in our DFT code, with the learned potential PET-MAD choosing the steps, 2 runs (104 atoms): 403 to 3,179 s each on 16 vCPUs (AMD EPYC, Intel Xeon).", "rev-vdW-DF2 relaxation of a slab in our DFT code (96 atoms): 34 s on 16 vCPUs (AMD EPYC).", "rev-vdW-DF2 single point on a slab in our DFT code, with a search for lower electronic states, 3 runs (96 to 104 atoms): 30 to 364 s each on 16 vCPUs (AMD EPYC, Intel Xeon).", "r²SCAN+rVV10 single point on a slab in our DFT code, with a search for lower electronic states, 2 runs (96 to 104 atoms): 138 to 573 s each on 16 vCPUs (AMD EPYC, Intel Xeon).", "optB88-vdW single point on a slab in our DFT code, with a search for lower electronic states, 2 runs (96 to 104 atoms): 26 to 67 s each on 16 vCPUs (AMD EPYC, Intel Xeon).", "RPBE single point on a slab in our DFT code, with a search for lower electronic states, 2 runs (96 to 104 atoms): 19 to 30 s each on 16 vCPUs (AMD EPYC).", "searches for saddles and their ends with a learned potential, and not DFT (104 atoms): 30 s on one shared H100.", "rev-vdW-DF2 force constants of an adsorbate by finite differences in our DFT code, 2 runs (104 atoms): 440 to 515 s each on 16 vCPUs (AMD EPYC)."]}